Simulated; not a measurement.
{"formula": "Hg3MoF6", "space_group": "C2/m", "property": "magnetic ground state among collinear orders", "method": {"name": "r²SCAN+U+rVV10 (U = 2.7 eV on Mo)", "program": "dft", "known_error": "On oxides and halides with a U in our tests, it told rightly whether a magnet has a net moment or is an antiferromagnet in 158 of 184, missed measured ordered moments by 0.3 μB on average, and gave an order to 10 of 11 that really have none. Its competing phases and elements may have used any of our builds. Put on one zero, their energies agreed within 0.13 meV per atom in nine of ten, but about one magnetic run in fifty ended in another state."}, "notes": ["The moments are spins alone, and a site's is that within a sphere whose radius is about 0.4 of its atom's shortest bond. That holds only a third to three quarters of a 4d or 5d ion's spin.", "The values with spin–orbit coupling rest on a further run, with no atom moved and the spins started along c. All the others leave it out.", "The polarisation is averaged over about 0.1 eV.", "A U can give moments to a compound with one d electron that really has none, as it does the metal SrVO₃, and VO₂, whose ions really pair.", "With a U, an order of the d orbitals can distort a crystal far more than it really does."], "caution": "Some of these results are doubtful; see the notes after them.", "structure": {"cell": {"a": 5.101, "b": 8.652, "c": 7.566, "beta": 103.04}, "sites": [["Hg", "2a", 0, 0, 0], ["Hg", "4g", 0, 0.3321, 0], ["Mo", "2d", 0, 0.5, 0.5], ["F", "4i", 0.2481, 0, 0.6438], ["F", "8j", 0.1921, 0.3466, 0.6597]], "relaxed_in": "r²SCAN+U+rVV10 (U = 2.7 eV on Mo)", "starting_structure": "a calculated one from the Alexandria database"}, "values": {"magnetic_order": "ferromagnetic", "kind_of_order_is_decided_in_this_method": false, "net_moment_μB_per_formula_unit": 1.0, "magnetisation_T": 0.071, "site_moments_μB": {"Mo": 0.53}, "spin_polarisation_at_fermi_level_percent": 7, "with_spin_orbit": {"sizes_of_spin_moments_μB": {"Mo": 0.53}, "net_spin_moment_μB_per_formula_unit": 1.11}, "without_it_on_the_same_k_points": {"sizes_of_spin_moments_μB": {"Mo": 0.53}, "net_spin_moment_μB_per_formula_unit": 1.04}, "list_of_orders": [{"order": "parallel spins", "energy_meV_per_magnetic_atom": 0}, {"order": "spins opposed in none of the Mo–Mo pairs at 5.04 Å, all at 5.06 Å and none at 7.58 Å", "energy_meV_per_magnetic_atom": 0.1}, {"order": "spins opposed in all of the Mo–Mo pairs at 5.04 Å, half at 5.06 Å and none at 7.58 Å", "energy_meV_per_magnetic_atom": 0.1}, {"order": "spins opposed in all of the Mo–Mo pairs at 5.04 Å, half at 5.06 Å and all at 7.58 Å", "energy_meV_per_magnetic_atom": 0.5}]}, "ground_state": {"method": "r²SCAN+U+rVV10", "program": "dft", "energy_above_hull_meV_per_atom": 49}, "notes_on_the_results": {"notes": ["By their coarse meshes of k-points, the list's energies can be several meV off.", "The crystal's relaxation moved far from the starting structure.", "The crystal's relaxation began in space group P-31m with 10 atoms in the primitive cell, and didn't keep that symmetry.", "The magnetic order is undecided, since an opposed order that is relaxed from the starting structure is too close to parallel spins to rank. The values are for the lowest order of this shape.", "This is the lowest state found from 11 collinear starts. The list's distances and energies, per Mo, are from rougher runs with fewer k-points, on the structure to which parallel spins first relaxed. With the two compared states relaxed and with the full k-points, the best other state of this shape lies 0.1 meV per Mo higher. The list leaves out further states, from +0.8 up.", "From the starting structure, an opposed order ends in a cell of another shape, which differs from this one by a strain of up to 3%, and lies within 8 meV per Mo of the ground state. That is too close to rank with confidence.", "The electrons with a U may settle in several states, and this is the lowest that a search found in this cell. The orbitals with a U have less symmetry than the starting structure, and the atoms were free to follow.", "The crystal comes out as a metal with its U, which suits insulators: a U favours moments, and an order of charges or orbitals that would open a gap can be missed."]}}